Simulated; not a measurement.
{"formula": "La3Fe", "space_group": "Cmcm", "property": "relaxed structure and formation energy", "method": {"name": "r²SCAN", "program": "dft", "known_error": "On magnetic metals in our tests, it missed measured formation enthalpies by 0.08 eV per atom and volumes by 2% on average. Its competing phases and elements may have used any of our builds. Put on one zero, their energies agreed within 0.13 meV per atom in nine of ten, but about one magnetic run in fifty ended in another state."}, "notes": ["A learned potential took the relaxation's first steps, and DFT finished it. No distortion of lower symmetry was looked for, except any that an order of spins or orbitals brings, so the crystal may be unstable against one.", "The hull is built from a list of measured and predicted phases of these elements, in the same method. Most of those were relaxed by a learned potential and then loosely by DFT, which in a few left the potential's cell as it was.", "In our tests the cohesive energies of 22 transition metals missed by 0.4 eV per atom on average, and a compound carries its elements' errors in proportion.", "The states at the Fermi level are averaged over about 0.1 eV.", "A label such as La1 counts that element's sites, in the structure's order.", "r²SCAN puts the magnetic metals Cr, Fe and Co too low in energy beside many of their compounds, so one that has been made can seem unstable, most of all where that element is among its competing phases. In our tests, the formation energies of CoSb, Co₂P, Zr₂Co, HfCo₂, FeGe, FeSi and Cr₃Si lay about 0.1 to 0.2 eV per atom above measured ones, but those of Pt's alloys with Cr or Fe (CrPt₃, FePt, FePt₃ and Fe₃Pt) lay about as far below.", "r²SCAN can give a metal moments that are too large, or that the real one lacks, and can choose the wrong order."], "structure": {"cell": {"a": 4.011, "b": 12.588, "c": 9.956}, "sites": [["La", "4c", 0, 0.0773, 0.25], ["La", "8f", 0, 0.3593, 0.0718], ["Fe", "4c", 0, 0.7513, 0.25]], "relaxed_in": "r²SCAN", "before_relaxation": {"source": "a calculated one from the Alexandria database", "space_group": "P2_1/m", "cell": {"a": 3.866, "b": 9.858, "c": 6.555, "beta": 105.18}, "sites": [["La", "2e", 0.0721, 0.25, 0.193], ["La", "4f", 0.3574, 0.0782, 0.7053], ["Fe", "2e", 0.749, 0.25, 0.473]]}}, "values": {"formation_energy_eV_per_atom": 0.159, "energy_above_hull_meV_per_atom": 159, "cohesive_energy_eV_per_atom": 3.96, "band_gap_eV": 0.0, "states_at_fermi_level_per_eV_per_atom": 0.93, "unenhanced_sommerfeld_coefficient_mJ_per_K2_per_mol_of_atoms": 2.2, "density_g_per_cm3": 6.24, "volume_Å3_per_atom": 31.41, "magnetic_order": "antiferromagnetic", "kind_of_order_is_decided_in_this_method": true, "net_moment_μB_per_formula_unit": 0.0, "dimensions_of_bonding": 3, "is_polar": false, "nearest_neighbours_Å": {"La–Fe": 2.97}, "neighbours": {"La1": "2 Fe at 2.97 Å (85° apart) and 12 La at 3.83 to 4.01 Å", "La2": "3 Fe (2 at 3.00 and 1 at 3.49 Å, the nearest two 84° apart) and 11 La at 3.55 to 4.01 Å", "Fe": "8 La (2 at 2.97, 4 at 3.00 and 2 at 3.49 Å)"}, "lowest_mixture_of_other_formulas": [{"formula": "La", "share_of_atoms": 0.75}, {"formula": "Fe", "share_of_atoms": 0.25}], "energy_above_that_mixture_meV_per_atom": 159}, "notes_on_the_results": {"notes": ["The crystal's relaxation began in space group P2_1/m with 8 atoms in the primitive cell, and ended within 0.03 Å of the higher symmetry of space group Cmcm.", "The formation energy is relative to double hcp La and ferromagnetic bcc Fe.", "Another structure of this formula, one built by analogy with a form of La₃Ni, in space group Pnma, lies 9 meV per atom below the crystal. That structure has a formation energy of 0.149 eV per atom and 30.4 Å³ per atom, and is listed with 16 atoms in its primitive cell. On its own mesh of k-points, that structure's gap is zero in r²SCAN."]}, "run_times": {"relaxation_and_ground_state": ["The learned potential PET-OMat, first guess at the structure, which DFT may not use (8 atoms): 7 s on 4 vCPUs (AMD EPYC).", "r²SCAN single point, 3 runs (8 atoms): from 15 s (144 k-points, light settings) to 36 s (140 k-points, spin-polarised, light settings) on 4 vCPUs (Intel Xeon), summing to 76 s.", "r²SCAN single point, 10 runs (spin-polarised, light settings): from 8 s (8 atoms, 144 k-points) to 98 s (32 atoms, 36 k-points) on 16 vCPUs, summing to 4.2 min.", "r²SCAN relaxation, 6 runs (8 atoms, spin-polarised): from 25 s (160 k-points, 6 steps) to 3.1 min (162 k-points, 5 steps) on 16 vCPUs, summing to 7.5 min.", "r²SCAN single point with band energies (8 atoms, 360 k-points, bands at 287 k-points, spin-polarised): 2.0 min on 16 vCPUs (Intel Xeon).", "Together these used 3.8 vCPU-hours."]}}